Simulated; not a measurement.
{"formula": "Rb2W3O9(TeO3)", "space_group": "P31c", "property": "refractive index and optical absorption", "method": {"name": "r²SCAN by independent particles, moved to HSE06's gap, without excitons, local fields, phonons or spin–orbit coupling", "program": "dft", "known_error": "In our tests on 54 crystals with direct gaps over 1.2 eV, it missed the refractive index measured below the gap by 3% on average, while Abbe numbers were about a quarter too high, and absorption near the edge was often only half the measured."}, "notes": ["If p, d or f levels of W and Te form a band edge, spin–orbit coupling mixes them, which can brighten a weak or forbidden transition, though not one that parity forbids.", "The onsets share the error of HSE06's gap. In our tests on 35 oxides of early transition metals to which it gave over 4 eV, HSE06's gap was always wider than the measured one, mostly an edge of absorption, by 1.0 eV on average.", "Coordinates of k are in the reciprocal axes of the conventional cell.", "The remaining notes are on the crystal's structure and ground state.", "In a wide-gap oxide of Ti, V, Nb, Ta, Mo or W, the gap in r²SCAN is typically 0 to 15% below the measured edge of absorption, by our tests.", "With spin–orbit coupling a gap in r²SCAN is usually too narrow, so it needn't be nearer the real one than the gap without."], "caution": "Some of these results are doubtful; see the notes after them.", "structure": {"cell": {"a": 7.315, "c": 12.216}, "sites": [["Rb", "2b", "1/3", "2/3", 0], ["Rb", "2b", "1/3", "2/3", 0.3826], ["W", "6c", 0.1452, 0.339, 0.7137], ["Te", "2a", 0, 0, 0.4549], ["O", "6c", 0.0881, 0.5487, 0.7534], ["O", "6c", 0.1273, 0.248, 0.2033], ["O", "6c", 0.1322, 0.2616, 0.8811], ["O", "6c", 0.1941, 0.3932, 0.5743]], "relaxed_in": "r²SCAN", "starting_structure": "a measured one from the Crystallography Open Database"}, "values": {"refractive_index_at_long_wavelengths": 2.03, "electronic_permittivity": 4.14, "refractive_index_at_589_nm": 2.1, "refractive_index_at_589_nm_by_polarisation": {"across c": 2.11, "along c": 2.08}, "birefringence_at_long_wavelengths": 0.015, "birefringence_at_589_nm": 0.024, "abbe_number": 23, "onset_of_direct_absorption_at_1_per_μm_eV": 4.21, "onset_above_band_gap_eV": 0.09, "onset_of_direct_absorption_at_10_per_μm_eV": 4.95, "direct_absorption_at_589_nm_per_μm": 0, "efficiency_of_an_ideal_solar_cell_0.5_μm_thick_by_direct_absorption_percent": 0.0}, "ground_state": {"method": "r²SCAN", "program": "dft", "energy_above_hull_meV_per_atom": 0, "magnetic_order": "none"}, "notes_on_the_results": {"notes": ["Every transition is moved up by 0.90 eV, which makes the least direct gap 4.12 eV, as in HSE06. That is also its band gap.", "The transition across r²SCAN's least direct gap, at a point near k = (0.33, 0.33, 0.43), is weak: its Kane energy 2|p|²/m is 0.03 eV, as a mean over polarisations (0.05 across c and 0.00 along c). That is summed over the 2 transitions within about 0.03 eV of the lowest. The first transition at that point whose mean Kane energy is 1 eV or more lies 1.24 eV higher.", "The polarisations' onsets lie close together: their spread, from where one reaches 1 per μm to where all do, is 0.03 eV.", "Up to 11 eV, the mean ε₂, smoothed by 0.1 eV, has peaks of 7.8 at 5.7 eV and 2.9 at 8.7 eV.", "Spin–orbit coupling, which is left out, narrows the least direct gap by 0.22 eV, and may move the onsets by as much.", "The remaining notes are on the crystal's structure and ground state.", "The crystal's relaxation moved far from the starting structure.", "The ground state's band edges weren't searched for again with spin–orbit coupling, so its gap with that may be too wide."]}, "run_times": {"this_property": ["HSE06 single point with band energies (36 atoms, 12 k-points, bands at 4 k-points): 1.7 min on 16 vCPUs (AMD EPYC).", "r²SCAN single point with independent-particle optics (36 atoms, 48 k-points, 295 bands, k·p interpolation between the k-points): 2.9 min on 4 vCPUs (AMD EPYC).", "r²SCAN single point with independent-particle optics (36 atoms, 48 k-points, 1 k-point for the optics, 89 empty bands): 29 s on 16 vCPUs (AMD EPYC).", "Together these used 47 vCPU-minutes."]}}